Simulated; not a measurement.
{"formula": "TiAg", "space_group": "P4/nmm", "property": "relaxed structure and ground state", "method": {"name": "LDA", "program": "dft", "in_general": "The crystal is relaxed with density functional theory in a plane-wave PAW code, using LDA, the local density approximation, with spin. DFT starts from a learned potential's guess (PET-MAD or PET-OMat) where that lies near the starting structure, and from the starting structure too where the guess goes far. A few collinear magnetic orders are tried wherever a moment survives, and the relaxation keeps the starting symmetry unless such an order lowers it. All this is at 0 K, for perfectly ordered crystals, without zero-point energy, spin–orbit coupling, a Hubbard U or long-range dispersion forces.", "caveats": ["Its PAW files were made for PBE, and in tests two programs' LDA formation energies typically differed by 0.01 eV per atom, and by 0.02 in oxides."]}, "values": {"volume_Å3_per_atom": 16.01, "density_g_per_cm3": 8.08, "formation_energy_eV_per_atom": -0.083, "band_gap_eV": 0.0, "magnetic_order": "none"}, "structure": {"origin_choice": 2, "cell": {"a": 2.838, "c": 7.951}, "sites": [["Ti", "2c", 0.25, 0.25, 0.1171], ["Ag", "2c", 0.25, 0.25, 0.6269]], "relaxed_in": "LDA", "starting_structure": "a calculated one from the Materials Project", "before_relaxation": {"space_group": "P4/nmm", "origin_choice": 2, "cell": {"a": 2.904, "c": 8.133}, "sites": [["Ti", "2c", 0.25, 0.25, 0.1165], ["Ag", "2c", 0.25, 0.25, 0.6267]]}}, "notes_on_the_results": {"notes": ["Relaxed TiAg: space group P4/nmm, 4 atoms in the primitive cell, 16.01 Å³ per atom, 8.08 g/cm³", "Neighbours: Ti has 8 Ti (4 at 2.74 and 4 at 2.84 Å) and 4 Ag at 2.86 Å [cuboctahedron]. Ag has 8 Ag (4 at 2.84 and 4 at 2.85 Å) and 4 Ti at 2.86 Å [cuboctahedron].", "Formation energy: −0.083 eV per atom, from ω-Ti (space group P6/mmm; LDA puts this form 24 meV per atom lower than hcp Ti) and fcc Ag (space group Fm-3m).", "Magnetism: no moments. No lower state came from starting with parallel spins.", "Band gap (LDA): none, so it is a metal. The density of states at the Fermi level, averaged over about 0.1 eV, is 0.41 per eV per atom."]}, "run_times": {"this_calculation": ["LDA single point, 4 runs (4 atoms): from 4 s (486 k-points, light settings) to 5 s (486 k-points, spin-polarised, light settings) on 4 vCPUs (AMD EPYC), summing to 19 s.", "LDA relaxation, 2 runs (4 atoms, 6 steps): 8 s (588 k-points) and 19 s (3,380 k-points) on 4 vCPUs (AMD EPYC).", "LDA single point with band energies (4 atoms, 726 k-points, bands at 288 k-points): 12 s on 4 vCPUs (AMD EPYC).", "Together these used 3.9 vCPU-minutes."]}}